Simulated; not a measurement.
{"formula": "FrRb2Au3P2", "space_group": "R-3m", "property": "electric field gradients and quadrupole couplings", "method": {"name": "r²SCAN+rVV10", "program": "dft", "known_error": "These runs use's own PAW data, which differ from the ground state's."}, "notes": ["The gradients are for atoms at rest. Vzz is the tensor's principal value of largest size. A coupling is the size of eQVzz/h, for the isotope's tabulated quadrupole moment Q (Stone, IAEA, INDC(NDS)-0833, 2021).", "Spin–orbit coupling is left out, which can move the gradients at and beside Au. In our tests it moved some heavy elements' by next to nothing, and Bi's in Bi₂Se₃ by over half.", "We haven't compared a gradient at Fr with measurement, so the known error doesn't cover it.", "The remaining notes are on the crystal's structure and ground state.", "Nearly all the compounds of Fr from which the hull is built are copies of like elements' compounds, so a missing competing phase is likelier than usual.", "The gap in r²SCAN+rVV10 is typically 20 to 30% too narrow, by our tests."], "structure": {"cell": {"a": 6.32, "c": 20.272}, "sites": [["Fr", "3a", 0, 0, 0], ["Rb", "6c", 0, 0, 0.4123], ["Au", "9d", 0.5, 0, 0.5], ["P", "6c", 0, 0, 0.2435]], "relaxed_in": "r²SCAN+rVV10", "starting_structure": "a guess, made by putting other elements into another crystal's structure, with its cell estimated from like compounds, by learned potentials and a fit to DFT's volumes"}, "values": {"sites": {"Fr": {"Vzz_1e21_V_per_m2": -20.7, "asymmetry": 0.0}, "Rb": {"Vzz_1e21_V_per_m2": 0.72, "asymmetry": 0.0, "isotope": "87Rb", "quadrupole_coupling_size_MHz": 2.31, "highest_NQR_line_MHz": 1.16}, "Au": {"Vzz_1e21_V_per_m2": -57.0, "asymmetry": 0.05, "Vzz_axis": "towards a neighbouring P", "isotope": "197Au", "quadrupole_coupling_size_MHz": 755, "highest_NQR_line_MHz": 377}, "P": {"Vzz_1e21_V_per_m2": -1.33, "asymmetry": 0.0}}}, "ground_state": {"method": "r²SCAN+rVV10", "program": "dft", "energy_above_hull_meV_per_atom": 0, "magnetic_order": "none"}, "notes_on_the_results": {"notes": ["Among the atoms of Au, Vzz lies along 3 different directions.", "By Löwdin's projections in the DFT code, Au's d orbitals hold 9.72 electrons, and dxy + dx²−y² − (dxz + dyz)/2 − dz² is +0.20, with z along the axis of Vzz. These counts move charge from anions to cations, so they compare only between sites with like neighbours, and to about 0.03 electron. A positive imbalance makes Vzz more positive, but uneven p orbitals, which aren't counted, often outweigh it.", "The gradient at Au is less sure than the known error says. Those of linear gold(I) were 11 to 38% too small, and those of square-planar gold(III) up to 1.9 mm/s off, most of all where the measured one is near zero."]}, "run_times": {"this_property": ["r²SCAN+rVV10 single point with electric field gradients (8 atoms, 196 k-points): 11 s on 4 vCPUs (Intel Xeon).", "r²SCAN+rVV10 single point (8 atoms, 196 k-points): 35 s on 4 vCPUs (Intel Xeon).", "Together these used 3.1 vCPU-minutes."]}}